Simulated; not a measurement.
{"formula": "GdAl", "space_group": "Pbcm", "property": "surface energy and work function", "of": {"face": "(1 0 0)", "termination": "Al, with Gd at 0.41 Å beneath it as cut"}, "method": {"name": "r²SCAN on a slab", "program": "dft", "known_error": "In our r²SCAN tests on four faces of Fe and Ni, work functions were 0.25 to 1.0 eV too low, and Fe's mean surface energy matched measurement; other magnets' are untested."}, "notes": ["The slab was started in the crystal's magnetic order, and no other was tried at the face.", "The surface stress is rough: in our test on one face of a metal, it went from 0.8 to 1.9 N/m with the mesh and the thickness.", "The moments are sizes, for each element's outermost atoms, however deep those lie. Each is within a sphere whose radius is about 0.4 of its atom's shortest bond, so a change in that bond at the face changes the value by that alone.", "The cut breaks 30.7 Gd–Al (3.11 to 3.35 Å) and 6.1 Gd–Gd (3.40 Å) bonds per nm², for the two new faces together.", "The slab is bare and stoichiometric. A learned potential (PET-OMat, with Tb for Gd) chose its cut and starting positions, from which r²SCAN relaxed it. A reconstruction may have been missed, and no other thickness was tried.", "The remaining notes are on the crystal's structure and ground state.", "r²SCAN can choose the wrong magnetic order in a metal."], "caution": "The crystal's structure or ground state is in some doubt; see the notes after the results.", "values": {"surface_energy_J_per_m2": 1.19, "work_function_eV": 3.18, "tensile_surface_stress_averaged_over_directions_N_per_m": 0.6, "outer_atoms_move_out_from_slab_middle_A": {"Al": -0.31}, "moment_within_spheres_of_topmost_atoms_μB": {"Gd": 7.37}, "their_moment_within_spheres_in_the_crystal_μB": {"Gd": 7.34}}, "structure": {"cell": {"a": 5.93, "b": 11.573, "c": 5.637}, "sites": [["Gd", "4d", 0.1087, 0.1672, 0.25], ["Gd", "4d", 0.3442, 0.4811, 0.25], ["Al", "4c", 0.5873, 0.25, 0], ["Al", "4d", 0.1557, 0.9002, 0.25]], "relaxed_in": "r²SCAN", "starting_structure": "a calculated one from the Open Quantum Materials Database", "slab": {"atoms": 32, "thickness_A": 11.9, "surface_cell": {"a": 5.64, "b": 11.57, "gamma": 90.0}}}, "ground_state": {"method": "r²SCAN", "program": "dft", "energy_above_hull_meV_per_atom": 26, "magnetic_order": "ferromagnetic", "kind_of_order_is_decided_in_this_method": false}, "notes_on_the_results": {"notes": ["Another cut of this face gives 1.27 J/m².", "The remaining notes are on the crystal's structure and ground state.", "The magnetic order is undecided, since the lowest states are too close to rank with confidence."]}, "run_times": {"this_property": ["The learned potential PET-OMat, first guess at the structure, which DFT may not use (16 atoms): 9 s on 4 vCPUs (Intel Xeon).", "The learned potential PET-OMat, screening and relaxations of candidate slabs, 3 runs (at most 96 atoms): from 52 s (1 face) to 3.7 min (15 faces) on 16 vCPUs (AMD EPYC), summing to 5.7 min.", "r²SCAN relaxation in a fixed cell, 4 runs (spin-polarised, cell with vacuum): from 41 s (16 atoms, 49 k-points, 5 steps) to 92 s (32 atoms, 21 k-points, 5 steps) on 16 vCPUs (AMD EPYC), summing to 4.9 min.", "r²SCAN single point, 7 runs (spin-polarised): from 47 s (16 atoms, 100 k-points, cell with vacuum) to 1.9 min (16 atoms, 650 k-points) on 16 vCPUs (AMD EPYC), summing to 8.9 min.", "Together these used 5.2 vCPU-hours.", "These runs were for 4 cuts of its faces together."]}}